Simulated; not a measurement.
{"formula": "LiVOsGe", "space_group": "F-43m", "property": "Bader charges", "method": {"name": "r²SCAN, with Bader's analysis of the density", "program": "our DFT code", "known_error": "In our tests on over 100 crystals, our DFT code's and VASP's mean charges of an element differed by 0.01 e in the median, and by about 0.3 e at most, in perchlorates, where our DFT code's match a calculation with all the electrons."}, "notes": ["A Bader charge is not an oxidation state: in a salt it's usually smaller, and in an alloy it also counts how the atoms share the space.", "Our own script averages the atoms' charges, and gives any maximum of the density on a bond between two like atoms of a non-metal or metalloid to those atoms.", "The values leave out spin–orbit coupling.", "The remaining notes are on the crystal's structure and ground state.", "In an intermetallic compound, boride, carbide or silicide of a transition metal, the gap in r²SCAN can be too wide as well as too narrow."], "structure": {"cell": {"a": 5.934}, "sites": [["Li", "4a", 0, 0, 0], ["V", "4c", 0.25, 0.25, 0.25], ["Os", "4b", 0.5, 0.5, 0.5], ["Ge", "4d", 0.75, 0.75, 0.75]], "relaxed_in": "r²SCAN", "starting_structure": "a calculated one from the Open Quantum Materials Database"}, "values": {"mean_charges_e": {"Li": 0.84, "V": 1.02, "Os": -1.58, "Ge": -0.27}, "mean_basin_volumes_Å3": {"Li": 2.9, "V": 10.8, "Os": 22.4, "Ge": 16.2}}, "ground_state": {"method": "r²SCAN", "program": "our DFT code", "energy_above_hull_meV_per_atom": 0, "magnetic_order": "none"}, "run_times": {"this_property": ["Our DFT code, r²SCAN single point with Bader charges (4 atoms, 9×9×9 k-mesh): 16 s on 4 vCPUs (Intel Xeon)."]}}